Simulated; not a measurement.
{"series": "Al0.75Sc0.25N with 3n Ca on cation sites and n anion vacancies, in a cell of 48 formula units, stress-free", "what_changes": "the number n", "about": "These values are gathered from the members' own records, and the series may have further members that aren't given here. A pair of members is compared in the methods that have both. The methods disagree on it if two put it in opposite orders, each by more than any stated margin, and it's otherwise too close to tell if one is within that margin. Signs are counted likewise. A percentage is null where the mean size is within the margin. Agreement between methods doesn't show that they're right.", "quantities": [{"quantity": "the rock salt phase's energy over the wurtzite phase's, in meV per formula unit", "methods_and_checks": ["DFT, from structures that the learned potential PET-MAD proposed. Each semilocal functional has its own relaxations, and any other method is a single point on those of r²SCAN+rVV10. Rock salt's cations are always quasi-random. The nearest checks against measurements follow, for r²SCAN+rVV10. The dopant's share past which rock salt is lower than wurtzite, against where it first appears in films: 33% off on 4 values (mark 25%). This missed our marks. It's 49% against 35 to 40% in AlScN, 37% against 58% in ZnMgO, and 19% against 30% in AlCrN."], "members": [{"member": "n = 0 (Al36Sc12N48)", "r²SCAN+rVV10": 157.7, "r²SCAN": 202.4, "PBEsol": 74.5, "LDA": 53.4, "HSE06": 160.3}, {"member": "n = 1 (Al33Sc12Ca3N47)", "r²SCAN+rVV10": 145.1, "r²SCAN": 187.1, "PBEsol": 69.5, "LDA": 48.6, "HSE06": 155.4}, {"member": "n = 2 (Al30Sc12Ca6N46)", "note": "The wurtzite phase isn't kept in r²SCAN, PBEsol and LDA.", "r²SCAN+rVV10": 113.3, "HSE06": 127.1}, {"member": "n = 3 (Al27Sc12Ca9N45)", "note": "The wurtzite phase isn't kept in PBEsol and LDA. Its own record lists a doubt. In r²SCAN, the rock salt phase distorted past our own limit of 0.40 Å rms.", "r²SCAN+rVV10": 33.7, "HSE06": 50.1}], "agreement": {"margin": 2.0, "all methods": {"on_each_member's_sign": {"agree": 4, "disagree": 0}, "on_each_pair's_order": {"agree": 6, "disagree": 0}}, "HSE06 against r²SCAN+rVV10": {"on_each_member's_sign": {"agree": 4, "disagree": 0}, "on_each_pair's_order": {"agree": 6, "disagree": 0}, "mean_difference": 10.8, "mean_absolute_difference_as_percent_of_the_mean_size": 9.6, "mean_absolute_difference_in_changes_between_members_as_percent_of_their_mean_size": 11.1}, "r²SCAN against r²SCAN+rVV10": {"on_each_member's_sign": {"agree": 2, "disagree": 0}, "on_each_pair's_order": {"agree": 1, "disagree": 0}, "mean_difference": 43.4, "mean_absolute_difference_as_percent_of_the_mean_size": 28.6, "mean_absolute_difference_in_changes_between_members_as_percent_of_their_mean_size": 21.4}, "PBEsol against r²SCAN+rVV10": {"on_each_member's_sign": {"agree": 2, "disagree": 0}, "on_each_pair's_order": {"agree": 1, "disagree": 0}, "mean_difference": -79.4, "mean_absolute_difference_as_percent_of_the_mean_size": 52.4, "mean_absolute_difference_in_changes_between_members_as_percent_of_their_mean_size": 60.3}, "LDA against r²SCAN+rVV10": {"on_each_member's_sign": {"agree": 2, "disagree": 0}, "on_each_pair's_order": {"agree": 1, "disagree": 0}, "mean_difference": -100.0, "mean_absolute_difference_as_percent_of_the_mean_size": 66.3, "mean_absolute_difference_in_changes_between_members_as_percent_of_their_mean_size": 61.9}}}, {"quantity": "the wurtzite phase's gap, in eV", "methods_and_checks": ["DFT, from structures that the learned potential PET-MAD proposed. Each semilocal functional has its own relaxations, and any other method is a single point on those of r²SCAN+rVV10. The gap counts a defect's level. The nearest checks against measurements follow. The HSE06 gap, against AlScN, AlBN, AlYN and ZnMgO films: 12% off on 13 values (mark 10%); the changes are 39% off; 7 of 8 go the right way. This missed our marks."], "members": [{"member": "n = 0 (Al36Sc12N48)", "r²SCAN+rVV10": 3.93, "r²SCAN": 3.97, "PBEsol": 3.43, "LDA": 3.4, "HSE06": 4.81}, {"member": "n = 1 (Al33Sc12Ca3N47)", "r²SCAN+rVV10": 2.51, "r²SCAN": 2.53, "PBEsol": 2.13, "LDA": 2.19, "HSE06": 3.23}, {"member": "n = 2 (Al30Sc12Ca6N46)", "note": "The wurtzite phase isn't kept in r²SCAN, PBEsol and LDA.", "r²SCAN+rVV10": 1.54, "HSE06": 2.23}, {"member": "n = 3 (Al27Sc12Ca9N45)", "note": "The wurtzite phase isn't kept in PBEsol and LDA.", "r²SCAN+rVV10": 1.53, "r²SCAN": 1.63, "HSE06": 2.22}], "agreement": {"margin": 0.03, "all methods": {"on_each_member's_sign": {"agree": 4, "disagree": 0}, "on_each_pair's_order": {"agree": 5, "disagree": 0, "too_close_to_tell": 1}}, "HSE06 against r²SCAN+rVV10": {"on_each_member's_sign": {"agree": 4, "disagree": 0}, "on_each_pair's_order": {"agree": 5, "disagree": 0, "too_close_to_tell": 1}, "mean_difference": 0.745, "mean_absolute_difference_as_percent_of_the_mean_size": 31.3, "mean_absolute_difference_in_changes_between_members_as_percent_of_their_mean_size": 7.3}, "r²SCAN against r²SCAN+rVV10": {"on_each_member's_sign": {"agree": 3, "disagree": 0}, "on_each_pair's_order": {"agree": 3, "disagree": 0}, "mean_difference": 0.0533, "mean_absolute_difference_as_percent_of_the_mean_size": 2.0, "mean_absolute_difference_in_changes_between_members_as_percent_of_their_mean_size": 3.3}, "PBEsol against r²SCAN+rVV10": {"on_each_member's_sign": {"agree": 2, "disagree": 0}, "on_each_pair's_order": {"agree": 1, "disagree": 0}, "mean_difference": -0.44, "mean_absolute_difference_as_percent_of_the_mean_size": 13.7, "mean_absolute_difference_in_changes_between_members_as_percent_of_their_mean_size": 8.5}, "LDA against r²SCAN+rVV10": {"on_each_member's_sign": {"agree": 2, "disagree": 0}, "on_each_pair's_order": {"agree": 1, "disagree": 0}, "mean_difference": -0.425, "mean_absolute_difference_as_percent_of_the_mean_size": 13.2, "mean_absolute_difference_in_changes_between_members_as_percent_of_their_mean_size": 14.8}}}, {"quantity": "the barrier to uniform reversal by the layered hexagonal structure, in meV per formula unit", "methods_and_checks": ["DFT, from structures that the learned potential PET-MAD proposed. Each semilocal functional has its own relaxations, and any other method is a single point on those of r²SCAN+rVV10. A barrier is its top over the starting state, so it leaves out the larger climb from any lower structure on the way. Barriers have no measured values. The nearest checks against measurements follow, for r²SCAN+rVV10. The steepest slope of a uniform reversal's energy against its polarisation, in stress-free cells, against alloy films' coercive fields: 4.0 times as large on 9 values (mark 50%). This missed our marks. In clamped AlScN it's 6 times. Films switch by nuclei and moving walls. That slope's relative changes, against those of coercive fields: the changes are 39% off; 12 of 14 go the right way. This met our marks."], "members": [{"member": "n = 0 (Al36Sc12N48)", "r²SCAN+rVV10": 117.4, "r²SCAN": 126.8, "PBEsol": 85.4, "LDA": 79.8, "HSE06": 115.3}, {"member": "n = 1 (Al33Sc12Ca3N47)", "r²SCAN+rVV10": 88.1, "r²SCAN": 96.1, "PBEsol": 59.8, "LDA": 54.3, "HSE06": 86.8}, {"member": "n = 2 (Al30Sc12Ca6N46)", "note": "The wurtzite phase isn't kept in r²SCAN, PBEsol and LDA. Its own record lists a doubt. On the route by the layered hexagonal structure, in r²SCAN+rVV10, an atom ends on another site than its own, as when it fills a vacancy. That hop is part of the route's energies and of the charge that it moves.", "r²SCAN+rVV10": 88.0, "HSE06": 87.8}, {"member": "n = 3 (Al27Sc12Ca9N45)", "note": "No value, as the reversed state had 9 of its 24 columns turn back."}], "agreement": {"margin": 2.0, "all methods": {"on_each_member's_sign": {"agree": 3, "disagree": 0}, "on_each_pair's_order": {"agree": 2, "disagree": 0, "too_close_to_tell": 1}}, "HSE06 against r²SCAN+rVV10": {"on_each_member's_sign": {"agree": 3, "disagree": 0}, "on_each_pair's_order": {"agree": 2, "disagree": 0, "too_close_to_tell": 1}, "mean_difference": -1.2, "mean_absolute_difference_as_percent_of_the_mean_size": 1.2, "mean_absolute_difference_in_changes_between_members_as_percent_of_their_mean_size": 6.5}, "r²SCAN against r²SCAN+rVV10": {"on_each_member's_sign": {"agree": 2, "disagree": 0}, "on_each_pair's_order": {"agree": 1, "disagree": 0}, "mean_difference": 8.7, "mean_absolute_difference_as_percent_of_the_mean_size": 8.5, "mean_absolute_difference_in_changes_between_members_as_percent_of_their_mean_size": 4.8}, "PBEsol against r²SCAN+rVV10": {"on_each_member's_sign": {"agree": 2, "disagree": 0}, "on_each_pair's_order": {"agree": 1, "disagree": 0}, "mean_difference": -30.1, "mean_absolute_difference_as_percent_of_the_mean_size": 29.3, "mean_absolute_difference_in_changes_between_members_as_percent_of_their_mean_size": 12.6}, "LDA against r²SCAN+rVV10": {"on_each_member's_sign": {"agree": 2, "disagree": 0}, "on_each_pair's_order": {"agree": 1, "disagree": 0}, "mean_difference": -35.7, "mean_absolute_difference_as_percent_of_the_mean_size": 34.7, "mean_absolute_difference_in_changes_between_members_as_percent_of_their_mean_size": 13.0}}}, {"quantity": "the barrier on the lowest free path found, in meV per formula unit", "methods_and_checks": ["DFT, from structures that the learned potential PET-MAD proposed. Each semilocal functional has its own relaxations, and any other method is a single point on those of r²SCAN+rVV10. A barrier is its top over the starting state, so it leaves out the larger climb from any lower structure on the way. On a free path the rows of atoms needn't reverse in step, so its barrier depends on the cell's size. The main method is r²SCAN+rVV10. The other methods have only the saddle that is highest in the main one. Barriers have no measured values. The nearest checks against measurements follow, for r²SCAN+rVV10. The steepest slope of a uniform reversal's energy against its polarisation, in stress-free cells, against alloy films' coercive fields: 4.0 times as large on 9 values (mark 50%). This missed our marks. In clamped AlScN it's 6 times. Films switch by nuclei and moving walls. That slope's relative changes, against those of coercive fields: the changes are 39% off; 12 of 14 go the right way. This met our marks."], "members": [{"member": "n = 0 (Al36Sc12N48)", "r²SCAN+rVV10": 75.2, "r²SCAN": 73.2, "PBEsol": 71.4, "LDA": 73.4, "HSE06": 72.3}, {"member": "n = 1 (Al33Sc12Ca3N47)", "r²SCAN+rVV10": 65.4, "r²SCAN": 62.4, "PBEsol": 62.1, "HSE06": 62.5}, {"member": "n = 2 (Al30Sc12Ca6N46)", "note": "The wurtzite phase isn't kept in r²SCAN, PBEsol and LDA. The free path began as the route by the layered hexagonal structure. Its own record lists a doubt. On the route by the layered hexagonal structure, in r²SCAN+rVV10, an atom ends on another site than its own, as when it fills a vacancy. That hop is part of the route's energies and of the charge that it moves.", "r²SCAN+rVV10": 59.2, "HSE06": 58.5}, {"member": "n = 3 (Al27Sc12Ca9N45)", "note": "No value, for a reason that its own record gives."}]}, {"quantity": "the polarisation that reverses by the layered hexagonal structure, in μC/cm²", "methods_and_checks": ["DFT, from structures that the learned potential PET-MAD proposed. Each semilocal functional has its own relaxations, and any other method is a single point on those of r²SCAN+rVV10. The nearest checks against measurements follow, for r²SCAN+rVV10. The polarisation, against the remanent one of AlScN, AlBN, AlYN, AlGdN, GaScN and ZnMgO films: 7% off on 15 values (mark 10%); the changes are 37% off; 6 of 6 go the right way. This met our marks."], "members": [{"member": "n = 0 (Al36Sc12N48)", "r²SCAN+rVV10": 116.9, "r²SCAN": 117.3, "PBEsol": 115.6, "LDA": 116.6}, {"member": "n = 1 (Al33Sc12Ca3N47)", "r²SCAN+rVV10": 101.4, "r²SCAN": 102.4, "PBEsol": 99.8, "LDA": 100.1}, {"member": "n = 2 (Al30Sc12Ca6N46)", "note": "The wurtzite phase isn't kept in r²SCAN, PBEsol and LDA. Its own record lists a doubt. On the route by the layered hexagonal structure, in r²SCAN+rVV10, an atom ends on another site than its own, as when it fills a vacancy. That hop is part of the route's energies and of the charge that it moves.", "r²SCAN+rVV10": 86.3}, {"member": "n = 3 (Al27Sc12Ca9N45)", "note": "No value, as the reversed state had 9 of its 24 columns turn back."}], "agreement": {"margin": 0.3, "all methods": {"on_each_member's_sign": {"agree": 2, "disagree": 0}, "on_each_pair's_order": {"agree": 1, "disagree": 0}}, "r²SCAN against r²SCAN+rVV10": {"on_each_member's_sign": {"agree": 2, "disagree": 0}, "on_each_pair's_order": {"agree": 1, "disagree": 0}, "mean_difference": 0.7, "mean_absolute_difference_as_percent_of_the_mean_size": 0.6, "mean_absolute_difference_in_changes_between_members_as_percent_of_their_mean_size": 3.9}, "PBEsol against r²SCAN+rVV10": {"on_each_member's_sign": {"agree": 2, "disagree": 0}, "on_each_pair's_order": {"agree": 1, "disagree": 0}, "mean_difference": -1.45, "mean_absolute_difference_as_percent_of_the_mean_size": 1.3, "mean_absolute_difference_in_changes_between_members_as_percent_of_their_mean_size": 1.9}, "LDA against r²SCAN+rVV10": {"on_each_member's_sign": {"agree": 2, "disagree": 0}, "on_each_pair's_order": {"agree": 1, "disagree": 0}, "mean_difference": -0.8, "mean_absolute_difference_as_percent_of_the_mean_size": 0.7, "mean_absolute_difference_in_changes_between_members_as_percent_of_their_mean_size": 6.5}}}]}